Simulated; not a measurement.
{"formula": "AgFe2Cl8", "space_group": "C2/m", "property": "magnetic ground state among collinear orders", "method": {"name": "r²SCAN+U+rVV10 (U = 2.5 eV on Fe)", "program": "dft", "known_error": "On oxides and halides with a U in our tests, it told rightly whether a magnet has a net moment or is an antiferromagnet in 158 of 184, missed measured ordered moments by 0.3 μB on average, and gave an order to 10 of 11 that really have none. Its competing phases and elements may have used any of our builds. Put on one zero, their energies agreed within 0.13 meV per atom in nine of ten, but about one magnetic run in fifty ended in another state."}, "notes": ["The moments are spins alone, and a site's is that within a sphere whose radius is about 0.4 of its atom's shortest bond.", "A label such as Cl2 counts that element's sites, in the structure's order."], "caution": "Some of these results are doubtful; see the notes after them.", "structure": {"cell": {"a": 12.533, "b": 7.483, "c": 6.125, "beta": 99.13}, "sites": [["Ag", "2a", 0, 0, 0], ["Fe", "4i", 0.1816, 0, 0.6367], ["Cl", "4i", 0.1672, 0, 0.2635], ["Cl", "4i", 0.3534, 0, 0.743], ["Cl", "8j", 0.0977, 0.2325, 0.7554]], "relaxed_in": "r²SCAN+U+rVV10 (U = 2.5 eV on Fe)", "starting_structure": "a calculated one from the Alexandria database"}, "values": {"magnetic_order": "antiferromagnetic", "kind_of_order_is_decided_in_this_method": true, "net_moment_μB_per_formula_unit": 0.0, "site_moments_μB": {"Ag": [0.32, -0.32], "Fe": [3.83, -3.83], "Cl2": [0.17, -0.17], "Cl3": [0.1, -0.1]}, "list_of_orders": [{"order": "the ground state's order (spins opposed in all of the Fe–Fe pairs at 4.55 Å, none at 4.59 Å and all at 5.87 Å)", "energy_meV_per_magnetic_atom": -5.8}, {"order": "spins opposed in half of the Fe–Fe pairs at 4.55 Å, none at 4.59 Å and half at 5.87 Å", "energy_meV_per_magnetic_atom": -3.3}, {"order": "parallel spins on Fe with Ag opposed", "energy_meV_per_magnetic_atom": 0}, {"order": "spins opposed in none of the Fe–Fe pairs at 4.55 Å, all at 4.59 Å and all at 5.87 Å", "energy_meV_per_magnetic_atom": 38}]}, "ground_state": {"method": "r²SCAN+U+rVV10", "program": "dft", "energy_above_hull_meV_per_atom": 72}, "notes_on_the_results": {"notes": ["By their coarse meshes of k-points, the list's energies can be several meV off.", "Spins are opposed in all of the Fe–Fe pairs at 4.54 Å and in none at 4.59 Å. The spins form alternating (010) layers, 3.7 Å apart.", "This is the lowest state found from 19 collinear starts. The list's distances and energies, per Fe, are from rougher runs with fewer k-points, on the structure relaxed from parallel spins. With the two compared states relaxed and with the full k-points, this state lies 6.3 meV per Fe below the state whose large Fe spins are parallel. The list leaves out further states, from +39 up.", "The electrons with a U may settle in several states, and this is the lowest that a search found in this cell.", "The crystal has moments on Ag, which has no U, and in our tests on such compounds the gap in r²SCAN+U+rVV10 was typically a third of HSE06's."]}}